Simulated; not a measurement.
{"step": "Si• + H₂ → Si–H + H", "site": "a dangling bond on Si, backed by two Si and one O", "place": "0.5 Å into the Si from interface 1, the upper (001) face of Si under SiO₂", "stack": "Al-doped HfO₂/SiO₂ on Si(001)", "series": ["the step X• + H₂ → X–H + H (X is the site's own atom), at the dangling bonds in a stack of Al-doped HfO₂/SiO₂ on Si(001)"], "model": "The clean cell has 290 atoms and is 10.9 × 10.9 Å in the plane. It repeats 16 Å of Si, 6 Å of amorphous SiO₂, 11 Å of amorphous HfO₂ and 5 Å of amorphous SiO₂, with no vacuum. The cell is a periodic stack of 16 Å of Si(001), at its own r²SCAN lattice in the plane, and 11 Å of amorphous HfO₂, of about 9.2 g/cm³, with 6 Å of amorphous SiO₂ between them on each side. Two Al atoms (1.7×10¹⁴ cm⁻²) lie at each interface of the SiO₂ with the HfO₂, as a dipole layer. The channel's two faces have 24 Si–O and 4 Si–H bonds, and 2 Si–Si between their own atoms. The film has just enough oxygen to close every shell. The learned potentials NEP89 and PET-MAD melted the film and cooled it over about 160 ps, with restraints that kept the faces' chosen bonds, the layers and a small dipole, and kept it from crystallising. It was chosen from several such quenches for a clean gap and a weak field in the channel, in r²SCAN. r²SCAN made and undid 24 defects in it, to let it settle, and relaxed its atoms and its period. A real interface has many local structures, and this is only one model.", "method": "Plane-wave PAW DFT in our DFT code, with waves that fade out about a cutoff of 510 eV and end at 561, the one k-point (¼, ¼, ¼) and 0.01 eV of Gaussian smearing. A model of springs sketched routes for this step, with its possible partners and the sides from which they meet. A learned potential followed those, and proposed 3 routes. The meta-GGA r²SCAN took a single point at each one's top, and relaxed the ends of each, with all atoms free in a fixed lattice. It ran a climbing-image nudged elastic band of five inner images on 3 of them, and the one with about the lowest top is given, with a preference for the named bonds and for low ends. The screened hybrid HSE06 then relaxed that route's ends and band again. The values in the double range-separated hybrid HISS and the long-range corrected hybrid LC-ωPBE are single points on HSE06's structures. The values in r²SCAN+rVV10 and the GGA RPBE are single points on r²SCAN's structures. The periodic images of each stage's fitted dipole are removed by this study's own model of layered dielectrics. Every functional's start, top and end were solved with a search for lower electronic states. This is one step at one site of one model, and another mechanism can be lower. The energies have no vibrations, tunnelling or temperature.", "known_errors": "Against 10 measured activation energies of H₂'s reaction with dangling bonds and of the H's loss, with zero-point terms, HSE06 was 0.35 eV off on average (16% of their size). That missed our marks, but beat predicting no change between like cases. The others' mean misses were: HISS 0.36 eV (17%), r²SCAN 0.39 eV (18%). At the Si and Ge of a channel, its barriers counted from H₂ in the gas were on average 0.33 eV too low (21%), and its energies to free an H atom 0.48 eV too high (18%). Some of the measured barriers count from H₂ dissolved in the oxide, which could move that first error by 0.1 eV (6%) either way. Those are all in Si, SiGe, SiC or SiO₂, and no other material's, passivant's or step's energy was checked. In 162 cases drawn at random, a wider search from another seed found a top over 0.1 eV lower in r²SCAN for 11, by up to 1.05 eV (65% of its barrier). In 124 cases, VASP's r²SCAN barrier on the same structures differed by 0.01 eV on average (0.9%). A site alone was relaxed once from the clean stack's structure, with no search for lower forms. ", "notes": ["In r²SCAN the end lies under 0.03 eV below the top, and so is hardly a minimum."], "conventions": "The reaction energy is the end's less the start's. Each is this route's own local minimum, with the reactants or the products side by side, and their lowest form can lie well under it. Atoms keep their numbers in the clean stack, but for added ones and the site's own H, which follow those, and z runs across the layers. Each near atom is given in one periodic image, so a bond may cross the cell's edge. An IAO charge is an atom's charge in our DFT code's intrinsic atomic orbitals.", "bonds_in_HSE06": {"broken": ["H291–H292"], "formed": ["Si90–H291"]}, "barrier_eV": {"HSE06": 0.92, "HISS": 0.89, "LC-ωPBE": 0.86, "r²SCAN": 0.89, "r²SCAN+rVV10": 0.88, "RPBE": 1.05}, "reverse_barrier_eV": {"HSE06": 0.04, "HISS": 0.07, "LC-ωPBE": 0.1, "r²SCAN": 0.0, "r²SCAN+rVV10": 0.01, "RPBE": 0.0}, "reaction_energy_eV": {"HSE06": 0.88, "HISS": 0.82, "LC-ωPBE": 0.76, "r²SCAN": 0.89, "r²SCAN+rVV10": 0.87, "RPBE": 1.05}, "eV over the neutral dangling bond alone and H₂ in the gas": {"start": {"HSE06": 0.11, "HISS": 0.09, "LC-ωPBE": 0.14, "r²SCAN": 0.05, "r²SCAN+rVV10": -0.02, "RPBE": 0.17}, "top": {"HSE06": 1.02, "HISS": 0.98, "LC-ωPBE": 1.0, "r²SCAN": 0.94, "r²SCAN+rVV10": 0.85, "RPBE": 1.22}, "end": {"HSE06": 0.99, "HISS": 0.9, "LC-ωPBE": 0.89, "r²SCAN": 0.93, "r²SCAN+rVV10": 0.85, "RPBE": 1.22}}, "eV over the neutral passivated site alone and a free H atom": {"start": {"HSE06": -0.78, "HISS": -0.73, "LC-ωPBE": -0.64, "r²SCAN": -0.96, "r²SCAN+rVV10": -1.01, "RPBE": -0.93}, "top": {"HSE06": 0.14, "HISS": 0.16, "LC-ωPBE": 0.22, "r²SCAN": -0.07, "r²SCAN+rVV10": -0.13, "RPBE": 0.12}, "end": {"HSE06": 0.1, "HISS": 0.09, "LC-ωPBE": 0.11, "r²SCAN": -0.07, "r²SCAN+rVV10": -0.14, "RPBE": 0.12}}, "reaction_energy_between_the_separated_parts_eV": {"HSE06": 0.89, "HISS": 0.81, "LC-ωPBE": 0.78, "r²SCAN": 1.01, "r²SCAN+rVV10": 0.99, "RPBE": 1.1}, "agreement_of_the_functionals": {"spread_of_the_barrier": "0.19 eV, or 21% of HSE06's barrier", "all_give_the_reaction_energy_one_sign": true}, "paths": {"HSE06": {"distance_along_it_angstrom": [0.0, 0.62, 1.49, 2.19, 3.3, 4.0, 4.68], "uncorrected_energy_eV": [0.0, 0.04, 0.0, 0.0, 0.13, 0.92, 0.88], "lengths_angstrom": {"Si90–H291": [3.11, 2.88, 2.67, 2.67, 2.2, 1.52, 1.48], "H291–H292": [0.75, 0.74, 0.74, 0.75, 0.76, 1.47, 2.12]}}, "r²SCAN": {"distance_along_it_angstrom": [0.0, 1.21, 2.24, 3.36, 4.48, 5.36, 5.7], "uncorrected_energy_eV": [0.0, 0.02, 0.0, 0.0, 0.11, 0.89, 0.88], "lengths_angstrom": {"Si90–H291": [3.12, 3.1, 2.77, 2.69, 2.28, 1.5, 1.49], "H291–H292": [0.75, 0.74, 0.74, 0.75, 0.75, 1.68, 2.01]}}}, "hydrogen's_vibrations_in_r²SCAN": {"moving_atoms_with_all_others_held": ["H291", "H292"], "harmonic_modes_per_cm": {"start": [89, 274, 316, 343, 374, 4316], "top": ["186i", 128, 374, 565, 749, 1978], "end": [111, 201, 395, 609, 736, 2114], "H₂ in the gas": [4437]}, "zero_point_energy_to_add_eV": {"barrier": {"H": -0.119, "D": -0.084}, "top_over_H₂_in_the_gas": {"H": -0.04, "D": -0.03}, "reverse_barrier": {"H": -0.023, "D": -0.016}, "reaction_energy": {"H": -0.096, "D": -0.068}}}, "rates": {"about": "Estimates as (kT/h) exp(−barrier/kT), with any zero-point term above, and with no entropy or tunnelling. They are for atoms that already lie as at that end, so the supply of a reactant isn't in them. A barrier under 0.15 eV has none, nor has a path with no top between its ends, or an end that is held or that lies over a dip. The isotope ratio is from the harmonic partition functions of the modes above. An error of 0.1 eV is a factor of 18 at 125 °C, and of 6 at 400 °C.", "forward at 125 °C": {"log10_per_second": {"HSE06": 2.8, "HISS": 3.2, "LC-ωPBE": 3.5, "r²SCAN": 3.2, "r²SCAN+rVV10": 3.3, "RPBE": 1.1}, "spread_in_decades": 2.4, "rate_over_that_with_D_for_every_moving_H": 4.2}, "forward at 400 °C": {"log10_per_second": {"HSE06": 7.1, "HISS": 7.4, "LC-ωPBE": 7.6, "r²SCAN": 7.4, "r²SCAN+rVV10": 7.4, "RPBE": 6.2}, "spread_in_decades": 1.4, "rate_over_that_with_D_for_every_moving_H": 2.7}}, "electrons_in_HSE06": {"gap of Si, eV": 1.13, "start": {"iao_charges": {"H291": 0.02, "H292": -0.02, "Si90": 0.54}, "hirshfeld_spins": {"Si90": 0.55}, "localised orbitals over the valence edge of Si": [{"eV": -0.03, "spin": "up", "filling": 1.0, "largest_shares": {"Si90": 0.38, "Si81": 0.08, "Si82": 0.07}}]}, "top": {"iao_charges": {"H291": -0.09, "H292": -0.01, "Si90": 0.7}, "hirshfeld_spins": {"H292": 0.66, "Si90": 0.1}}, "end": {"iao_charges": {"H291": -0.1, "H292": 0.01, "Si90": 0.7}, "hirshfeld_spins": {"H292": 0.78}}}, "ends_in_HSE06": {"start": [{"atom": "H291", "bonds_angstrom": {"H292": 0.747}}, {"atom": "H292", "bonds_angstrom": {"H291": 0.747}}, {"atom": "Si90", "bonds_angstrom": {"O97": 1.645, "Si81": 2.318, "Si82": 2.322}, "bond_angles_degrees": [104.6, 105.3, 114.5]}], "end": [{"atom": "H291", "bonds_angstrom": {"Si90": 1.484}}, {"atom": "H292", "bonds_angstrom": {}}, {"atom": "Si90", "bonds_angstrom": {"H291": 1.484, "O97": 1.642, "Si81": 2.326, "Si82": 2.331}, "bond_angles_degrees": [104.9, 105.9, 108.7, 112.2, 112.3, 112.4]}]}, "near_atoms_in_HSE06_angstrom": {"start": {"H292": [-0.57, -0.1, 0.0], "H291": [-0.55, -0.73, 0.42], "O202": [-0.06, 2.57, 0.59], "Si90": [-1.35, -0.03, -2.51], "O286": [0.72, -2.18, 1.78], "O104": [1.62, -2.33, -0.81], "O134": [-1.86, 1.31, 2.06], "Si125": [1.93, -2.49, 0.77], "O97": [-2.44, -1.13, -1.96], "Si189": [1.49, 3.01, 0.61], "Si138": [-1.18, 2.75, 1.72], "O176": [2.26, 2.05, 1.65], "O181": [3.11, -1.43, 1.05], "O106": [2.02, 2.85, -0.89], "O281": [-0.53, -0.33, 3.72], "O105": [3.71, 0.1, -1.0], "Si82": [0.22, -1.3, -3.67], "Si120": [-1.84, 0.53, 3.48], "Si278": [4.2, -0.44, 0.44], "Hf192": [0.75, -1.87, 3.74], "O167": [-3.43, -2.15, 1.7], "O102": [-3.28, 3.06, -1.18], "Si81": [-2.56, 1.44, -3.82], "Si89": [-3.5, -2.31, -2.34], "Si91": [-4.09, 2.55, -2.48], "Si74": [-1.13, -2.62, -5.1], "Si73": [-3.94, 0.03, -5.09]}, "top, those over 0.1 Å from the start": {"H292": [0.0, 0.0, 0.0], "H291": [-0.67, 0.5, -1.21]}, "end, those over 0.1 Å from the start": {"H292": [0.6, 0.03, 0.25], "H291": [-0.75, 0.62, -1.27]}}, "other_routes_in_r²SCAN": ["Its top lies 0.11 eV under the given one's, and in it Si81–Si90 also breaks.", "Its top lies 0.09 eV over the given one's."], "run_times": ["r²SCAN relaxation in our DFT code (290 atoms): 184 s on 16 vCPUs (AMD EPYC).", "r²SCAN single point with a search for lower states in our DFT code, 5 runs (289 to 291 atoms): 177 to 602 s each on 32 vCPUs (AMD EPYC, Intel Xeon).", "sketches of the reaction's routes from a model of springs: 3 s on 2 vCPUs (Intel Xeon).", "searches for saddles and their ends with a learned potential, and not DFT (291 atoms): 103 s on one shared H100.", "r²SCAN single point in our DFT code, 3 runs (291 atoms): 258 to 369 s each on 16 vCPUs (Intel Xeon).", "r²SCAN relaxation of a reaction's end in our DFT code, 7 runs (289 to 291 atoms): 442 to 993 s each on 16 vCPUs (AMD EPYC, Intel Xeon, Intel Xeon 6975P-C, Intel Xeon Platinum 8259CL).", "r²SCAN elastic band in our DFT code, 3 runs (291 atoms): 2,957 to 7,189 s each on 32 vCPUs (AMD EPYC, AMD EPYC 9755, Intel Xeon).", "HSE06 relaxation in our DFT code (290 atoms): 755 s on 32 vCPUs (AMD EPYC).", "HSE06 single point with a search for lower states in our DFT code (290 atoms): 77 s on one H200.", "HSE06 relaxation of a reaction's end in our DFT code, 2 runs (291 atoms): 1,305 to 3,451 s each on 32 vCPUs (AMD EPYC, Intel Xeon).", "HSE06 elastic band in our DFT code (291 atoms): 9,906 s on 60 vCPUs (AMD EPYC).", "HSE06 single point with a search for lower states in our DFT code, 4 runs (289 to 291 atoms): 62 to 70 s each on one H100.", "HSE06 relaxation of a reaction's end in our DFT code (289 atoms): 31 s on one H100.", "HISS single point with a search for lower states in our DFT code, 4 runs (289 to 291 atoms): 80 to 85 s each on one H100.", "HISS single point with a search for lower states in our DFT code (290 atoms): 97 s on one H200.", "RPBE single point with a search for lower states in our DFT code, 5 runs (289 to 291 atoms): 144 to 171 s each on 32 vCPUs (AMD EPYC, Intel Xeon).", "r²SCAN+rVV10 single point with a search for lower states in our DFT code, 5 runs (289 to 291 atoms): 196 to 575 s each on 32 vCPUs (AMD EPYC, AMD EPYC 9755, Intel Xeon).", "LC-ωPBE single point with a search for lower states in our DFT code, 5 runs (289 to 291 atoms): 135 to 148 s each on one H100.", "r²SCAN displacements of hydrogen in our DFT code, 3 runs (291 atoms): 1,767 to 4,124 s each on 16 vCPUs (Intel Xeon)."]}